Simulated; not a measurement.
{"formula": "RhIrP", "space_group": "F-43m", "property": "Mössbauer parameters", "of": {"nucleus": "193Ir"}, "method": {"name": "r²SCAN", "program": "dft", "known_error": "In our tests its isomer shifts missed 7 measured ones by 0.12 mm/s on average, of a range of 2.5, but none was in an alloy."}, "notes": ["The parameters are for atoms at rest. They are calculated with harder PAW data than usual. Velocities are for the γ ray of 73 keV.", "The isomer shift is against Ir metal, from the density at the nucleus by a straight line that is fitted to the measured shifts of 7 sites. So few sites make the known error itself unsure, and five of them are complex ions, which we calculated in salts of our own choice.", "The values leave out spin–orbit coupling."], "structure": {"cell": {"a": 5.526}, "sites": [["Rh", "4a", 0, 0, 0], ["Ir", "4b", 0.5, 0.5, 0.5], ["P", "4c", 0.25, 0.25, 0.25]], "relaxed_in": "r²SCAN", "starting_structure": "a calculated one from the Alexandria database"}, "values": {"sites": {"Ir": {"isomer_shift_mm_per_s": -0.84, "quadrupole_splitting_mm_per_s": 0}}}, "ground_state": {"method": "r²SCAN", "program": "dft", "energy_above_hull_meV_per_atom": 0, "magnetic_order": "none"}, "notes_on_the_results": {"notes": ["By Löwdin's projections, Ir's d orbitals hold 8.10 electrons. These counts move charge from anions to cations, so they compare only between sites with like neighbours, and to about 0.03 electron."]}, "run_times": {"this_property": ["r²SCAN single point with electric field gradients, 2 runs (3 atoms, 800 eV cutoff): 26 s (21×21×21 k-mesh) and 55 s (29×29×29 k-mesh) on 4 vCPUs (AMD EPYC).", "r²SCAN single point (3 atoms, 17×17×17 k-mesh): 9 s on 4 vCPUs (AMD EPYC).", "Together these used 6.0 vCPU-minutes."]}}